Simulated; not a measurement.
{"fragment": "O", "formula": "O", "covered_by": "O*, 9 in the cell, or 8.9 a nm²", "face": "RhAl(110)", "about": "Part of a network of reactions for the thermal atomic layer deposition of RhAl on itself. The slab was cut from the crystal at rev-vdW-DF2's lattice (a = 2.990 Å), and is 6.4 Å thick, with its lowest 50% of atoms held and Al and Rh outermost. In rev-vdW-DF2 it had the lowest surface energy of 8 endings of 5 low-index faces that aren't polar, each in its smallest cell, at chemical potentials midway between those of the film's equilibria with its two neighbouring solids. In rev-vdW-DF2's tests of this slab with Cl, CO and an adatom, a finer k-mesh than the energies' moved an energy of adsorption by up to 0.04 eV (2.3%), a wider cell (where the site was the same) by 0.009 eV (0.5%), and more held layers by 0.06 eV (3.7%), where the percentages are of those energies' mean size.", "method": "Plane-wave PAW DFT in our DFT code. rev-vdW-DF2 made the structures and vibrations, from starts that learned potentials proposed, and r²SCAN+rVV10, optB88-vdW and RPBE are single points on those structures. optB88-vdW is close kin to rev-vdW-DF2, so their agreement shows little. RPBE has no dispersion, so it binds large fragments too weakly, to the slab and to each other. A star marks what is adsorbed. Energies are electronic, with no zero-point energy unless they say so. PET-MAD ran with D3 dispersion. The slab is Al32Rh32, with its lowest 32 atoms held, in a cell of 1.01 nm² by 22.5 Å, with a dipole correction. Its k-mesh is 2×2 shifted for structures and 3×3 for energies, which are extrapolated from a Gaussian smearing of 0.2 eV. Each energy had a search for lower electronic states. rev-vdW-DF2's also tested for a magnet, and the other methods have spin only where it found one. In a bond or a structure the slab's atoms are marked (s) and the layer's (l), and z is from the slab's highest atom under the layer alone. Atoms count as bonded within 1.22 times the sum of their covalent radii plus 0.1 Å, and hollows of different stacking aren't told apart. Wavenumbers are with the slab held still, so by the reduced mass the stretch of a bond to one of its atoms is too low, by up to about half where that atom is much the lighter. The layer is held still too, so the stretch of a heavy atom's bond to one of its light atoms can be several times too low. The layer's copies are spectators, and whatever the equation names is added to them. Every structure has that same count, which stay whole on the slab but are arranged anew, and its energy is taken against the layer alone, as its own search arranged it, which needn't be the lowest way. What is added can squeeze the spectators into the rest of a small cell, which can cost more than on a wide face at this coverage. Only a metal atom that is added, bare or in a complex, may bond to spectators, and not if one of its ligands is their like. Any other bond to one counts as another species, and so as another step. Whether such a layer would form, or last at a process's temperature, isn't tested here.", "the_layer_alone_in_rev-vdW-DF2": {"copies_by_their_bonds": {"O to 2 Al and 1 Rh": 8, "O to 2 Al": 1}, "it_rebuilds_the_face": "It moves atoms of the slab by up to about 1.4 Å."}, "known_errors": ["Against 9 binding energies of H, O and small molecules on Ru, Rh and Ir, derived from measurements, the mean absolute error was 0.33 eV (29% of the mean size) in rev-vdW-DF2, 0.49 (43%) in r²SCAN+rVV10, 0.33 (29%) in optB88-vdW and 0.29 (25%) in RPBE. In rev-vdW-DF2, all of them were too strong. RPBE's error is mostly that of NH₃ and two alkanes, which it binds too weakly or not at all. In rev-vdW-DF2, 7 differences between them of over 0.2 eV (0.61 on average) were 25% off, and 100% had the right sign. So rev-vdW-DF2 missed our pass mark (0.2 eV and 25%, with differences under 50% off and 85% right in sign). Trends between faces are barely tested. No measured case had a halogen, a precursor or a large ligand, or was on Mo or a compound.", "That check is of clean faces. Among spectators only two values were checked, water's binding among O on Ru and CO's barrier to burning among O on Rh (with 0.44 of a layer, against the measured 0.5), and the mean absolute error was 0.18 eV (20% of the mean size) in rev-vdW-DF2, 0.33 (37%) in r²SCAN+rVV10, 0.18 (21%) in optB88-vdW and 0.27 (30%) in RPBE. These are too few for a pass.", "A lower arrangement may exist. A fragment that is no step's reactant has seldom had such a start.", "Of 161 random states and tops on covered faces, a search twice as long from another seed found one lower by over 0.1 eV for 29 (18%), by 1.12 eV at most, and only a higher one for 25. It found one for 1 of the 2 that had none.", "In 14 random cases with no spin in the narrower cells, VASP's r²SCAN+rVV10 gave the saddles' heights over their two ends within 0.008 eV of this program's on average (1.0% of their mean size), and 0.04 eV at worst."], "search": "The learned potential PET-MAD relaxed 120 starts, and then 64 changes to the lowest. Some were set aside, as it bonded to a spectator (8 starts). Another learned potential relaxed the lowest again. DFT relaxed 6 of the proposed structures.", "reaction": "H2O(g) → O* + H2(g)", "its_energy_eV": {"covered": {"rev-vdW-DF2": -0.19, "r²SCAN+rVV10": -0.3, "optB88-vdW": -0.63, "RPBE": 0.22, "range": "0.85 eV, 254% of their mean size (0.44 eV without RPBE)", "signs": "differ, but only by RPBE's"}, "clean": {"rev-vdW-DF2": -0.56, "r²SCAN+rVV10": -0.59, "optB88-vdW": -0.73, "RPBE": -0.13}}, "rise_from_the_clean_face_eV": {"rev-vdW-DF2": 0.37, "r²SCAN+rVV10": 0.29, "optB88-vdW": 0.1, "RPBE": 0.35, "range": "0.27 eV, 97% of their mean size (0.27 eV without RPBE)", "signs": "agree"}, "in_rev-vdW-DF2": {"bonded": "O to 2 Al and 1 Rh", "bonded_on_the_clean_face": "O to 2 Al and 1 Rh", "bonds_to_the_slab_Å": {"O1–Al(s)": [1.75, 1.8], "O1–Rh(s)": [2.26]}, "bader_charge_e": -1.51, "work_function_eV": {"the_layer_alone": 5.78, "with_it": 5.71}, "wavenumbers_cm-1": "276 412 643", "to_the_nearest_spectators_Å": ["O1–O(l) 3.03", "O1–O(l) 3.04", "O1–O(l) 3.12"], "structure_Å": "O1 0.00 0.00 0.02; Al(s) -0.10 1.75 0.05; Al(s) -1.18 -0.84 -1.06; Rh(s) 1.38 -0.95 -1.50; O(l) -2.09 -2.18 -0.28; O(l) 1.37 2.70 -0.29; O(l) -1.22 2.70 0.98"}, "notes_on_the_results": {"doubts": ["O*, with the layer, moves an atom of the slab by about 1.49 Å, so it doesn't simply lie on the face as that was cut."]}, "run_times": ["a search for a fragment's layers with the learned potential PET-MAD (82 atoms): 1,553 s on 16 vCPUs (AMD EPYC).", "anneals by molecular dynamics, and relaxations with a learned potential, and not DFT, 2 runs (73 to 74 atoms): 100 to 101 s each on one shared H100.", "relaxations with a learned potential, and not DFT, 3 runs (73 to 74 atoms): 1 to 2 s each on one shared H100.", "rev-vdW-DF2 relaxation of a slab in our DFT code, 15 runs (73 to 74 atoms): 20 to 294 s each on 16 vCPUs (AMD EPYC, Intel Xeon).", "rev-vdW-DF2 single point on a slab in our DFT code, with a search for lower electronic states, 4 runs (73 to 74 atoms): 23 to 214 s each on 16 vCPUs (AMD EPYC).", "a search for a fragment's poses with the learned potential PET-MAD (65 atoms): 34 s on 16 vCPUs (AMD EPYC).", "a search for a fragment's poses among spectators with the learned potential PET-MAD (74 atoms): 439 s on 16 vCPUs (Intel Xeon).", "r²SCAN+rVV10 single point on a slab in our DFT code, with a search for lower electronic states, 2 runs (73 to 74 atoms): 82 to 96 s each on 16 vCPUs (AMD EPYC).", "optB88-vdW single point on a slab in our DFT code, with a search for lower electronic states, 2 runs (73 to 74 atoms): 36 to 39 s each on 16 vCPUs (AMD EPYC).", "RPBE single point on a slab in our DFT code, with a search for lower electronic states, 2 runs (73 to 74 atoms): 22 to 31 s each on 16 vCPUs (AMD EPYC).", "rev-vdW-DF2 force constants of an adsorbate by finite differences in our DFT code (74 atoms): 97 s on 16 vCPUs (AMD EPYC)."]}